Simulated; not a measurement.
{"formula": "CaCoOsO6", "space_group": "P312", "property": "band gap", "method": {"name": "HSE06, without phonons or spin–orbit coupling", "program": "dft", "known_error": "In our one test on a magnet of a 4d or 5d metal HSE06's gap was about 2 eV wider than the measured one, and in 44 magnetic insulators of 3d metals it missed by 0.7 eV on average."}, "notes": ["Whether the gap is direct is judged in the zone of the magnetic cell, which is twice as large as the crystal's primitive cell and folds its bands.", "If this gap lies between the filled and the empty d levels of Co, HSE06 may overstate it, since in pyrite it sets such levels over 1 eV farther apart than GW does (Zhang and Jiang, 2021, Front. Chem. 9, 747972).", "HSE06 with spin–orbit coupling isn't set up here for magnets.", "Spin–orbit coupling, which is left out, may change this gap.", "An atomic sphere holds only a third to three quarters of a 4d or 5d ion's spin.", "The remaining notes are on the crystal's structure and ground state.", "The magnetic orders were compared without spin–orbit coupling, which is strong on Os, and can change which is lowest.", "r²SCAN+U can choose the wrong magnetic order, or give one to a crystal that really has none."], "caution": "Some of these results are doubtful; see the notes after them.", "values": {"band_gap_eV": 1.45, "gap_type": "indirect", "least_direct_gap_eV": 1.5, "band_gap_with_spin_orbit_eV": null, "sizes_of_the_largest_moments_within_atomic_spheres_μB": {"Os": 0.42}}, "structure": {"cell": {"a": 5.011, "c": 4.973}, "sites": [["Ca", "1a", 0, 0, 0], ["Co", "1d", "1/3", "2/3", 0.5], ["Os", "1f", "2/3", "1/3", 0.5], ["O", "6l", -0.0002, 0.3776, 0.7084]], "relaxed_in": "r²SCAN+U (U = 2.3 eV on Co)", "starting_structure": "a calculated one from the Alexandria database"}, "ground_state": {"method": "r²SCAN+U", "program": "dft", "energy_above_hull_meV_per_atom": 30, "band_gap_eV": 0.4, "band_gap_with_spin_orbit_eV": 0.34, "magnetic_order": "antiferromagnetic"}, "notes_on_the_results": {"notes": ["HSE06 can hold up moments and open a false gap in a compound of a 4d or 5d metal that is really a metal, as many ruthenates and molybdates are."]}, "run_times": {"this_property": ["HSE06 single point with band energies (18 atoms, 36 k-points, bands at 7 k-points, spin-polarised): 97 s on 16 vCPUs (AMD EPYC)."]}}